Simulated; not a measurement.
{"material": "amorphous Ti₄₇Si₃₁Nb₂₂ oxide", "family": "optical oxide films and glasses", "design": {"base": "Ti", "second": "Nb", "second_percent": 22, "third": "Si", "third_percent": 31, "fourth": null, "fourth_percent": 0}, "nominal_atomic_percent": {"Nb": 7.07, "O": 67.85, "Si": 9.97, "Ti": 15.11}, "method": "One cell of this glass, which learned potentials quenched from the melt and DFT then relaxed. One cell's values scatter about the glass's. Springs kept the hot anions from pairing. So fast a quench leaves more disorder than a real glass has, and the composition may really crystallise or unmix. VASP then calculated the cells in r²SCAN+rVV10 at one k-point, without spin. A learned potential proposes how the ions follow a strain or a field, and directions in which it slides are pinned. That can leave one cell's modulus a fifth too high. The moduli are Voigt's averages, an upper bound. Neighbours are counted within 1.32 times the cation's usual distance to its three nearest anions, and their means are over the cations. The mean bond length averages each kind of bond's median. The formation energy is from the elements' crystals and molecules, with no correction. The electrons' responses are plain r²SCAN's. The spectrum is of independent electrons on a finer mesh, with the empty bands raised by HSE06's shift. Tauc's line is fitted where α is 30,000 to 200,000 per cm, and no gap is given where it ends well below the cells' lowest transitions. The index is at 633 nm, from ε∞ in a finite field, with that spectrum's dispersion.", "check_against_measurements": {"summary": "Against measurements on dense films and bulk glasses of oxides and oxynitrides, this method's mean error, and its root-mean-square error in a change, were: density 1% low and 5% (45 cases); Young's modulus 18% low and 21% (29 cases); index 1% high and 3% (34 cases); dielectric constant κ 3% low and 37% (76 cases); Tauc gap 13% low and 23% (31 cases, and 1 with no value). Over amorphous materials of all sorts, they were 1% high and 2% for 50 bond lengths, and 1% high and 13% for 53 coordination numbers. No formation energy or thermal conductivity was compared.", "properties": {"density": {"bar": "met", "least_change_taken_as_resolved": "12%"}, "Young's modulus": {"bar": "missed, with an error in a change of 21% (23% among films), against a bar of 11% and 64% for predicting no change", "least_change_taken_as_resolved": "26%"}, "refractive index": {"bar": "missed, with an error in a change of 4.1% among films, against a bar of 3.5% and 19% for predicting no change", "least_change_taken_as_resolved": "7%"}, "dielectric constant κ": {"bar": "missed, with an error in a change of 37% (45% among films), against a bar of 15% and 90% for predicting no change", "least_change_taken_as_resolved": "57%"}, "Tauc gap": {"bar": "missed, with an error in a change of 23%, against a bar of 9% and 39% for predicting no change", "least_change_taken_as_resolved": "26%"}, "mean bond length": {"bar": "missed, with an error in a change of 2.7% among films, against a bar of 2% and 22% for predicting no change", "least_change_taken_as_resolved": "4%"}, "mean coordination number": {"bar": "missed, with an error in a change of 13% (15% among films), against a bar of 10% and 69% for predicting no change", "least_change_taken_as_resolved": "17%"}}}, "atoms_in_the_cell": {"Nb": 6, "O": 65, "Si": 10, "Ti": 15}, "density_g_per_cm3": 3.313, "youngs_modulus_gpa": 80.758, "mean_coordination": 4.839, "mean_bond_length_angstrom": 1.83, "formation_energy_ev_per_atom": -3.08, "bulk_modulus_gpa": 53.316, "shear_modulus_gpa": 32.367, "failures": [], "structure_from_the_learned_potential": {"cubic_cell_side_angstrom": 10.891, "positions_angstrom": {"Nb": [[6.534, 9.432, 0.813], [6.372, 4.537, 7.901], [10.876, 2.793, 3.964], [1.818, 6.053, 8.61], [6.776, 2.066, 10.475], [4.188, 10.557, 6.497]], "O": [[3.66, 1.427, 6.515], [10.3, 8.576, 8.673], [3.099, 10.152, 4.899], [5.481, 10.792, 4.536], [0.181, 1.227, 4.894], [5.167, 9.783, 1.965], [9.596, 7.392, 3.059], [1.356, 9.688, 9.781], [6.912, 0.297, 0.426], [6.832, 1.69, 3.154], [2.91, 7.535, 8.863], [0.997, 5.889, 6.916], [5.256, 8.886, 10.094], [1.719, 2.671, 2.994], [9.625, 7.894, 0.325], [2.565, 1.944, 8.964], [8.353, 6.784, 9.143], [3.397, 8.472, 3.132], [2.939, 5.799, 5.202], [2.019, 3.548, 6.315], [0.601, 10.228, 7.043], [7.058, 1.813, 5.684], [0.555, 4.598, 4.519], [3.05, 2.381, 0.662], [10.274, 9.347, 4.57], [0.662, 9.319, 2.083], [5.943, 10.698, 7.092], [6.579, 8.313, 7.715], [9.956, 3.573, 8.924], [5.694, 5.9, 9.104], [0.225, 3.402, 0.47], [7.096, 3.633, 9.504], [2.851, 4.601, 8.651], [5.422, 4.079, 3.388], [6.943, 7.468, 0.41], [10.389, 0.439, 9.073], [1.613, 6.838, 2.324], [9.926, 2.225, 2.436], [5.097, 6.94, 4.383], [7.168, 6.2, 2.628], [2.561, 0.24, 2.276], [2.791, 8.493, 0.597], [9.164, 3.215, 4.755], [7.81, 9.078, 2.181], [6.356, 5.873, 6.525], [0.402, 0.771, 0.695], [3.281, 10.862, 10.711], [7.465, 8.157, 5.032], [4.313, 8.356, 6.252], [6.082, 2.948, 1.112], [3.459, 10.086, 8.135], [4.238, 6.43, 1.709], [5.02, 1.728, 9.829], [0.522, 5.902, 9.938], [8.767, 10.071, 6.929], [7.615, 1.043, 8.821], [7.932, 3.841, 7.033], [1.442, 7.872, 4.853], [8.23, 10.756, 4.391], [9.433, 1.695, 6.852], [7.942, 9.248, 9.693], [4.952, 3.525, 7.45], [8.948, 2.037, 10.84], [9.005, 5.282, 0.737], [4.3, 1.791, 2.881]], "Si": [[6.891, 0.758, 4.468], [10.298, 2.048, 0.874], [0.263, 9.967, 8.619], [9.16, 8.091, 9.702], [2.814, 1.879, 2.177], [3.022, 7.479, 1.834], [5.681, 2.685, 2.656], [3.455, 1.507, 10.234], [8.384, 2.676, 6.042], [1.613, 4.993, 5.665]], "Ti": [[8.523, 6.845, 1.472], [6.578, 7.404, 9.407], [9.341, 1.843, 8.752], [3.23, 7.619, 4.916], [8.548, 8.929, 3.879], [0.474, 7.954, 3.294], [3.179, 2.911, 7.532], [5.496, 5.869, 2.975], [1.495, 10.214, 0.797], [10.199, 4.605, 10.395], [10.195, 10.686, 5.831], [3.443, 9.131, 9.706], [7.409, 10.137, 8.016], [3.982, 10.349, 3.333], [6.071, 7.54, 6.02]]}}, "structure_relaxed_by_dft": {"cubic_cell_side_angstrom": 10.917, "positions_angstrom": {"Nb": [[6.547, 9.45, 0.809], [6.402, 4.557, 7.922], [10.91, 2.788, 3.981], [1.804, 6.077, 8.633], [6.783, 2.065, 10.494], [4.189, 10.601, 6.494]], "O": [[3.705, 1.453, 6.552], [10.32, 8.592, 8.7], [3.093, 10.283, 4.895], [5.514, 10.804, 4.551], [0.183, 1.217, 4.911], [5.18, 9.803, 1.958], [9.636, 7.422, 3.059], [1.356, 9.711, 9.809], [6.918, 0.289, 0.398], [6.851, 1.69, 3.18], [2.902, 7.56, 8.904], [1.014, 5.897, 6.929], [5.268, 8.902, 10.116], [1.729, 2.66, 3.007], [9.632, 7.923, 0.319], [2.567, 1.966, 8.988], [8.347, 6.809, 9.153], [3.421, 8.518, 3.174], [2.956, 5.779, 5.212], [2.008, 3.534, 6.339], [0.595, 10.254, 7.073], [7.083, 1.809, 5.712], [0.562, 4.602, 4.521], [3.059, 2.386, 0.664], [10.302, 9.37, 4.597], [0.654, 9.34, 2.095], [5.957, 10.719, 7.095], [6.591, 8.334, 7.725], [9.961, 3.561, 8.951], [5.699, 5.915, 9.125], [0.22, 3.394, 0.481], [7.099, 3.641, 9.528], [2.856, 4.64, 8.651], [5.434, 4.076, 3.395], [6.968, 7.493, 0.402], [10.389, 0.423, 9.107], [1.642, 6.881, 2.361], [9.951, 2.217, 2.454], [5.132, 6.94, 4.389], [7.184, 6.234, 2.627], [2.571, 0.233, 2.26], [2.806, 8.549, 0.622], [9.201, 3.21, 4.781], [7.838, 9.11, 2.184], [6.383, 5.892, 6.535], [0.389, 0.763, 0.693], [3.279, 10.892, 10.717], [7.493, 8.182, 5.027], [4.332, 8.395, 6.218], [6.092, 2.929, 1.119], [3.472, 10.101, 8.138], [4.264, 6.478, 1.729], [5.028, 1.734, 9.847], [0.495, 5.896, 9.952], [8.78, 10.093, 6.95], [7.629, 1.052, 8.837], [7.962, 3.836, 7.067], [1.477, 7.916, 4.879], [8.269, 10.786, 4.411], [9.457, 1.672, 6.87], [7.95, 9.275, 9.708], [4.979, 3.548, 7.472], [8.954, 2.038, 10.882], [9.03, 5.303, 0.735], [4.314, 1.767, 2.885]], "Si": [[6.917, 0.754, 4.494], [10.312, 2.039, 0.887], [0.254, 9.986, 8.648], [9.167, 8.109, 9.717], [2.82, 1.873, 2.176], [3.049, 7.538, 1.863], [5.697, 2.676, 2.668], [3.462, 1.515, 10.254], [8.414, 2.672, 6.066], [1.618, 4.982, 5.681]], "Ti": [[8.55, 6.867, 1.478], [6.567, 7.43, 9.423], [9.353, 1.835, 8.773], [3.246, 7.59, 4.929], [8.584, 8.967, 3.88], [0.484, 7.991, 3.317], [3.197, 2.932, 7.56], [5.514, 5.872, 2.981], [1.496, 10.236, 0.802], [10.218, 4.589, 10.427], [10.22, 10.725, 5.853], [3.442, 9.163, 9.716], [7.415, 10.165, 8.027], [4.006, 10.405, 3.341], [6.101, 7.563, 6.021]]}}, "run_times": ["melt and quench on the learned potential PET-MAD-S 1.6, 6 runs (96 to 103 atoms): 5,073 to 10,421 s each on 4 vCPUs (AMD EPYC).", "r²SCAN+rVV10 relaxation in VASP, 6 runs (96 to 103 atoms): 429 to 1,678 s each on 16 vCPUs (AMD EPYC, Intel Xeon).", "r²SCAN response to a field in VASP, 4 runs (96 to 103 atoms): 1,377 to 2,047 s each on 16 vCPUs (AMD EPYC, Intel Xeon).", "r²SCAN+rVV10 force constants in VASP, 4 runs (96 to 103 atoms): 574 to 1,496 s each on 16 vCPUs (AMD EPYC).", "r²SCAN+rVV10 elastic constants in VASP, 6 runs (96 to 103 atoms): 816 to 1,555 s each on 16 vCPUs (AMD EPYC, Intel Xeon).", "HSE06 levels in VASP, 4 runs (96 to 103 atoms): 177 to 334 s each on 16 vCPUs (AMD EPYC, Intel Xeon).", "r²SCAN optical spectrum in VASP, 4 runs (96 to 103 atoms): 517 to 1,732 s each on 16 vCPUs (AMD EPYC, Intel Xeon).", "r²SCAN response to a field in VASP (again, by damped steps, as the Born charges had missed their sum rule), 2 runs (99 to 103 atoms): 2,330 to 3,014 s each on 16 vCPUs (AMD EPYC, Intel Xeon)."]}